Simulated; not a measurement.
{"material": "amorphous SiO₂/largely crystalline HfO₂ with an oxide layer of 75% Yb and 25% Be", "family": "dipole layers between amorphous silica and largely crystalline hafnia", "design": {"dopant": "Be", "codopant": "Yb", "share": 75}, "added_cations_1e14_per_cm2": {"Be": 1.81, "Yb": 5.44}, "method": "Learned potentials made this structure. NEP89 quenched the two films, and PET-MAD relaxed them, and then, with every mass set to 25 u, melted the middle of the stack at 5000 K, held it at 3200 K for 4.5 ps, cooled it to 1400 K in 9 ps and then to 100 K, and relaxed it. r²SCAN in VASP at 420 eV (PAW, Γ point, dipole correction) then relaxed it for up to 12 steps, towards 0.12 eV/Å. Atoms tagged 0 stayed where the potentials put them, and those tagged 2 moved as one body. A threshold shift is the vacuum step of a blank, which is the same stack with a layer of HfO₂, less this stack's. The learned potential is poor for open 4f shells, so it melted Lu in place of Yb, and only the DFT relaxation tells the two apart. There Yb is trivalent, with its 4f electrons held in the core, so their levels are left out of the gap. Our DFT code has no PAW file of Eu, Gd or Yb with 4f in the core, so VASP calculated these cells. The undoped ones are our DFT code's.", "check_against_measurements": "This method missed its check: for six elements, differences between mean shifts were 0.32 V off, where 0.25 was allowed and predicting no change gives 0.44. That supports a large change's direction, and not its size. The other quantities are unchecked. No measured shift was compared for Be. No measured shift was compared for Yb.", "limits": "There is no silicon channel, gate metal or fixed charge, and the layer was put at the interface by hand. The potentials have no explicit long-range electrostatics. PET-MAD's energies favour large dipoles more than r²SCAN's do, so it probably exaggerates differences between layers. The slab's free faces can set its gap. The melt's height is fixed by an assumed volume for each oxide, which the added thickness mostly repeats.", "note": "This is one small glass. Its step scatters from glass to glass by 0.6 to 1.2 V, depending on the layer, so only the mean of many is a prediction. A state's shares are of its weight inside VASP's PAW spheres, and another division would give other shares.", "zero_of_the_shifts": "The blank only adds HfO₂ to HfO₂, which should shift nothing, yet its vacuum step lies 0.26 ± 0.05 V from that of the stack with no layer, for an unknown cause. So the zero of these shifts is unsure by about that much, and those from the blank were mostly more negative than the measured ones.", "threshold_shift_of_all_cells_V": {"mean": -0.31, "standard_error": 0.082, "cells": 125, "mean_from_the_stack_with_no_layer": -0.051}, "r2SCAN": {"vacuum_step_hafnia_less_silica_eV": 0.293, "slab_gap_eV": 3.643, "highest_filled_state_shares": {"O": 0.93, "Si": 0.0, "Hf": 0.04, "Yb": 0.02, "Be": 0.0}, "lowest_empty_state_shares": {"O": 0.43, "Si": 0.21, "Hf": 0.02, "Yb": 0.34, "Be": 0.01}, "threshold_shift_V": -1.881, "largest_force_left_eV_per_angstrom": 0.2, "dopants": {"Be": {"effective_coordination_number": 2.4, "oxygen_bond_angstrom": 1.506, "share_of_its_oxygens_on_Si": 0.4, "share_of_its_oxygens_on_Hf": 0.4}, "Yb": {"effective_coordination_number": 5.45, "oxygen_bond_angstrom": 2.188, "share_of_its_oxygens_on_Si": 0.42, "share_of_its_oxygens_on_Hf": 0.65}}, "Si_O_Si_bridges": 43, "oxygens_on_one_Si": 10, "O_O_bonds": 0}, "structure_from_the_learned_potentials": {"cell_angstrom": [10.5, 10.5, 29.0], "elements": "O Si O O Si O O O O O O O Si Si O O Si Si O O Si O O O O O O Si Si O Si Si O Si Si Si O Si O O O Si Si O O O O O Si Si O O Si Si O O O O O O Si O O O O Si O O O O Si O O O O Hf O O Hf O O O O O O O Hf O O O O O O Hf O O O O Hf O O O Hf Hf O O Hf Hf O O O O O O O O Hf O Hf O Hf Hf O Hf O Hf O Hf O Hf Hf O Hf O O Hf O Hf Hf O O Hf O Hf O Yb Yb O O O O O Yb Be O Yb O Yb Yb O O Be O", "tags": "1110101000100111000001001001111110110001010111110001001000010100101100101222221122111122212121221122121111222111111212221222212121112121222112111111111111111111111", "positions_angstrom": [[2.726, 6.364, 12.425], [1.283, 6.193, 15.73], [10.252, 1.781, 11.063], [10.174, 3.996, 5.392], [6.221, 1.68, 11.984], [6.128, 1.006, 5.869], [5.79, 1.748, 10.413], [4.032, 7.667, 8.493], [0.287, 7.834, 7.707], [8.171, 8.088, 8.057], [5.554, 0.299, 12.576], [9.475, 1.37, 5.783], [5.433, 10.312, 6.764], [2.816, 4.362, 9.636], [9.77, 8.385, 9.989], [9.408, 9.983, 11.853], [9.619, 8.668, 8.457], [2.504, 10.096, 7.025], [2.319, 4.42, 5.77], [2.261, 8.677, 6.223], [0.765, 8.012, 6.163], [6.881, 6.921, 10.152], [1.303, 0.606, 6.652], [10.314, 9.224, 5.552], [6.712, 5.544, 12.482], [5.412, 8.695, 6.446], [7.575, 3.194, 5.693], [1.77, 6.862, 11.214], [4.795, 9.398, 12.155], [3.866, 4.242, 10.84], [6.919, 6.985, 11.766], [8.907, 0.897, 11.155], [9.96, 4.181, 10.053], [4.936, 7.294, 7.189], [6.147, 4.433, 13.564], [0.463, 3.22, 10.864], [6.409, 2.52, 7.996], [6.594, 1.3, 9.057], [6.242, 6.45, 7.636], [1.775, 3.091, 9.9], [8.523, 5.543, 8.615], [9.631, 8.376, 11.574], [10.264, 0.127, 6.436], [8.068, 0.868, 9.731], [0.872, 3.871, 12.324], [2.353, 7.374, 15.388], [5.712, 2.979, 12.841], [5.714, 7.982, 12.348], [9.132, 2.937, 6.1], [0.816, 5.0, 6.024], [6.099, 10.469, 8.247], [2.3, 8.185, 10.502], [6.217, 2.586, 6.371], [9.75, 4.507, 8.489], [0.393, 7.406, 11.966], [9.269, 3.171, 7.704], [0.504, 5.069, 7.622], [4.152, 6.164, 6.312], [0.719, 6.55, 5.459], [4.464, 9.461, 10.554], [3.755, 4.588, 6.543], [1.865, 5.699, 10.049], [2.544, 9.824, 8.617], [3.454, 4.271, 8.107], [8.318, 7.672, 12.197], [7.463, 6.754, 8.629], [1.346, 9.516, 17.554], [7.833, 1.594, 12.173], [3.888, 0.28, 6.623], [4.923, 3.544, 6.044], [3.394, 8.779, 9.512], [9.679, 10.195, 7.899], [1.409, 5.657, 17.302], [2.773, 2.374, 21.588], [0.047, 2.366, 21.783], [4.177, 7.615, 22.078], [2.805, 0.617, 23.539], [8.057, 0.618, 23.54], [10.452, 4.049, 18.155], [9.39, 5.357, 13.836], [0.041, 5.862, 21.788], [8.051, 4.116, 23.554], [1.449, 5.045, 14.559], [7.105, 4.186, 14.834], [3.999, 2.435, 18.048], [1.502, 4.246, 19.509], [9.424, 4.113, 22.079], [2.801, 4.114, 23.549], [0.366, 0.611, 23.598], [6.618, 0.583, 19.615], [2.764, 5.86, 21.591], [7.021, 0.679, 15.137], [8.014, 5.86, 21.593], [7.886, 5.824, 19.452], [8.024, 2.376, 21.593], [0.048, 9.36, 21.78], [9.115, 2.35, 18.084], [4.27, 5.904, 17.922], [1.515, 2.365, 23.171], [8.054, 7.613, 23.544], [1.492, 7.548, 19.436], [5.612, 7.62, 23.608], [2.593, 9.311, 19.49], [8.634, 5.665, 15.584], [6.661, 4.073, 19.747], [9.222, 4.1, 19.908], [4.177, 4.117, 22.078], [6.766, 2.368, 23.176], [5.293, 9.365, 21.787], [4.817, 8.057, 15.766], [1.122, 2.324, 17.859], [6.692, 7.536, 19.238], [9.125, 7.605, 19.949], [3.992, 4.18, 19.931], [3.886, 7.617, 20.037], [0.362, 7.614, 23.603], [5.27, 4.097, 18.308], [5.617, 0.617, 23.601], [9.429, 7.611, 22.076], [5.61, 4.116, 23.607], [7.782, 9.309, 19.458], [4.183, 0.618, 22.075], [2.802, 7.613, 23.546], [6.761, 5.866, 23.179], [5.298, 2.369, 21.786], [7.757, 2.3, 19.533], [5.29, 5.868, 21.792], [10.454, 0.608, 18.109], [2.771, 9.364, 21.59], [2.801, 5.959, 19.405], [5.857, 7.36, 17.336], [6.733, 5.452, 17.568], [1.514, 9.361, 23.171], [9.175, 0.564, 19.88], [8.023, 9.364, 21.591], [2.501, 2.372, 19.434], [0.36, 4.112, 23.605], [9.434, 0.613, 22.073], [6.764, 9.365, 23.173], [3.949, 0.629, 19.891], [6.525, 2.374, 17.684], [1.51, 5.86, 23.175], [4.409, 0.542, 16.038], [5.124, 0.63, 18.16], [9.158, 9.307, 17.955], [4.03, 7.173, 14.037], [10.455, 7.602, 18.054], [10.316, 6.958, 15.826], [9.562, 4.0, 16.228], [3.986, 9.356, 18.024], [4.675, 5.033, 13.979], [6.588, 9.528, 17.578], [8.165, 2.346, 16.092], [5.578, 0.582, 15.186], [9.536, 0.657, 16.203], [8.1, 9.545, 16.039], [1.435, 0.56, 19.639], [3.062, 9.352, 16.142], [3.047, 4.324, 12.739], [3.671, 9.153, 13.262], [9.269, 5.824, 17.996], [0.23, 4.768, 13.573], [7.499, 7.412, 15.987]]}, "structure_after_r2SCAN": {"cell_angstrom": [10.5, 10.5, 29.0], "elements": "O Si O O Si O O O O O O O Si Si O O Si Si O O Si O O O O O O Si Si O Si Si O Si Si Si O Si O O O Si Si O O O O O Si Si O O Si Si O O O O O O Si O O O O Si O O O O Si O O O O Hf O O Hf O O O O O O O Hf O O O O O O Hf O O O O Hf O O O Hf Hf O O Hf Hf O O O O O O O O Hf O Hf O Hf Hf O Hf O Hf O Hf O Hf Hf O Hf O O Hf O Hf Hf O O Hf O Hf O Yb Yb O O O O O Yb Be O Yb O Yb Yb O O Be O", "tags": "1110101000100111000001001001111110110001010111110001001000010100101100101222221122111122212121221122121111222111111212221222212121112121222112111111111111111111111", "positions_angstrom": [[2.865, 6.195, 12.289], [1.53, 6.052, 15.352], [10.292, 1.642, 10.872], [10.174, 3.996, 5.392], [6.282, 1.664, 11.94], [6.128, 1.006, 5.869], [5.779, 1.686, 10.404], [4.032, 7.667, 8.493], [0.287, 7.834, 7.707], [8.171, 8.088, 8.057], [5.562, 0.326, 12.639], [9.475, 1.37, 5.783], [5.433, 10.312, 6.764], [2.792, 4.281, 9.606], [9.797, 8.344, 9.975], [9.441, 9.921, 11.824], [9.619, 8.668, 8.457], [2.504, 10.096, 7.025], [2.319, 4.42, 5.77], [2.261, 8.677, 6.223], [0.765, 8.012, 6.163], [6.897, 6.91, 10.146], [1.303, 0.606, 6.652], [10.314, 9.224, 5.552], [6.567, 5.654, 12.525], [5.412, 8.695, 6.446], [7.575, 3.194, 5.693], [1.848, 6.769, 11.181], [4.805, 9.428, 12.111], [3.805, 4.051, 10.815], [6.976, 7.015, 11.75], [8.942, 0.812, 11.085], [9.951, 4.128, 10.042], [4.936, 7.294, 7.189], [6.193, 4.363, 13.522], [0.488, 3.09, 10.722], [6.409, 2.52, 7.996], [6.594, 1.3, 9.057], [6.242, 6.45, 7.636], [1.728, 3.015, 9.676], [8.523, 5.543, 8.615], [9.719, 8.312, 11.563], [10.264, 0.127, 6.436], [8.055, 0.804, 9.691], [0.959, 3.618, 12.186], [2.641, 7.171, 15.004], [5.765, 2.98, 12.708], [5.822, 8.099, 12.237], [9.132, 2.937, 6.1], [0.816, 5.0, 6.024], [6.099, 10.469, 8.247], [2.371, 8.117, 10.501], [6.217, 2.586, 6.371], [9.75, 4.507, 8.489], [0.487, 7.358, 11.935], [9.269, 3.171, 7.704], [0.504, 5.069, 7.622], [4.152, 6.164, 6.312], [0.719, 6.55, 5.459], [4.458, 9.536, 10.526], [3.755, 4.588, 6.543], [1.861, 5.632, 9.993], [2.544, 9.824, 8.617], [3.454, 4.271, 8.107], [8.402, 7.612, 12.187], [7.463, 6.754, 8.629], [1.664, 9.302, 17.058], [7.89, 1.557, 12.092], [3.888, 0.28, 6.623], [4.923, 3.544, 6.044], [3.404, 8.786, 9.508], [9.679, 10.195, 7.899], [1.701, 5.489, 16.893], [3.145, 2.15, 21.028], [0.42, 2.142, 21.222], [4.549, 7.391, 21.518], [3.178, 0.393, 22.979], [8.429, 0.394, 22.979], [10.807, 3.814, 17.66], [9.475, 5.172, 13.503], [0.413, 5.638, 21.227], [8.423, 3.892, 22.993], [1.588, 4.836, 14.254], [7.289, 4.035, 14.623], [4.354, 2.233, 17.501], [1.875, 4.005, 18.978], [9.796, 3.889, 21.518], [3.173, 3.89, 22.988], [0.739, 0.387, 23.037], [6.979, 0.382, 19.083], [3.137, 5.636, 21.031], [7.348, 0.449, 14.684], [8.387, 5.636, 21.032], [8.221, 5.608, 18.938], [8.396, 2.152, 21.032], [0.42, 9.136, 21.219], [9.474, 2.118, 17.578], [4.613, 5.678, 17.394], [1.887, 2.141, 22.61], [8.426, 7.389, 22.983], [1.874, 7.347, 18.936], [5.985, 7.396, 23.048], [2.954, 9.103, 18.957], [8.853, 5.493, 15.334], [7.026, 3.858, 19.206], [9.586, 3.89, 19.369], [4.549, 3.893, 21.517], [7.138, 2.144, 22.615], [5.666, 9.141, 21.226], [5.132, 7.894, 15.345], [1.468, 2.108, 17.332], [7.065, 7.33, 18.752], [9.486, 7.38, 19.415], [4.363, 3.962, 19.381], [4.275, 7.392, 19.464], [0.735, 7.39, 23.043], [5.626, 3.878, 17.777], [5.989, 0.393, 23.04], [9.801, 7.387, 21.515], [5.982, 3.892, 23.046], [8.116, 9.116, 18.944], [4.555, 0.394, 21.514], [3.174, 7.389, 22.985], [7.133, 5.642, 22.618], [5.67, 2.145, 21.225], [8.103, 2.083, 19.007], [5.663, 5.644, 21.232], [10.802, 0.392, 17.609], [3.144, 9.14, 21.03], [3.152, 5.745, 18.878], [6.137, 7.187, 16.92], [7.085, 5.279, 17.077], [1.886, 9.137, 22.61], [9.535, 0.343, 19.355], [8.396, 9.14, 21.03], [2.872, 2.152, 18.892], [0.732, 3.888, 23.044], [9.806, 0.389, 21.512], [7.136, 9.141, 22.612], [4.317, 0.427, 19.343], [6.882, 2.164, 17.18], [1.882, 5.636, 22.614], [4.767, 0.349, 15.511], [5.484, 0.422, 17.614], [9.483, 9.111, 17.453], [4.33, 6.965, 13.721], [10.787, 7.424, 17.619], [10.57, 6.806, 15.403], [9.89, 3.777, 15.749], [4.32, 9.179, 17.495], [4.707, 4.824, 14.019], [6.908, 9.314, 17.106], [8.516, 2.107, 15.617], [5.889, 0.382, 14.573], [9.883, 0.434, 15.7], [8.42, 9.32, 15.571], [1.802, 0.353, 19.099], [3.364, 9.207, 15.614], [3.073, 4.109, 12.756], [3.698, 9.086, 13.196], [9.593, 5.608, 17.472], [0.292, 4.53, 13.374], [7.755, 7.232, 15.552]]}, "run_times": ["melt and quench of 2 cells with the learned potential PET-MAD, 64 runs (163 atoms): 3,358 to 9,322 s each on 4 vCPUs (AMD EPYC).", "r²SCAN relaxation in VASP, 128 runs (163 atoms): 1,114 to 22,033 s each on 16 vCPUs (AMD EPYC, Intel Xeon).", "HSE06 single point in VASP, 4 runs (163 atoms): 1,211 to 2,397 s each on 16 vCPUs (AMD EPYC, Intel Xeon)."]}